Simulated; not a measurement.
{"formula": "Hf2Pt3Ag", "space_group": "P4mm", "property": "relaxed structure and formation energy", "method": {"name": "r²SCAN", "program": "our DFT code", "known_error": "On alloys and other crystals with few anions or none in our tests, it missed measured formation enthalpies by 0.05 eV per atom and volumes by 1.5% on average. Its competing phases and elements may have used any of our builds. Put on one zero, their energies agreed within 0.13 meV per atom in nine of ten, but about one magnetic run in fifty ended in another state."}, "notes": ["A learned potential took the relaxation's first steps, and DFT finished it. No distortion of lower symmetry was looked for, except any that an order of spins or orbitals brings, so the crystal may be unstable against one.", "The values with spin–orbit coupling rest on a further run, with no atom moved. All the others leave it out. In our tests on six compounds, our DFT code and VASP differed by 0.01 eV per atom on average in the coupling's effect on the formation energy.", "The hull is built from a list of measured and predicted phases of these elements, in the same method. Most of those were relaxed by a learned potential and then loosely by DFT, which in a few left the potential's cell as it was.", "In our tests the cohesive energies of 22 transition metals missed by 0.4 eV per atom on average, and a compound carries its elements' errors in proportion.", "The states at the Fermi level are averaged over about 0.1 eV.", "A label such as Hf1 counts that element's sites, in the structure's order.", "The formation energy is relative to hcp Hf, fcc Pt and fcc Ag.", "Our list of phases has no other structure of this formula, so none was compared."], "structure": {"cell": {"a": 3.475, "c": 8.661}, "sites": [["Hf", "1a", 0, 0, 0], ["Hf", "1b", 0.5, 0.5, 0.4792], ["Pt", "1a", 0, 0, 0.3251], ["Pt", "1a", 0, 0, 0.6489], ["Pt", "1b", 0.5, 0.5, 0.1387], ["Ag", "1b", 0.5, 0.5, 0.8142]], "relaxed_in": "r²SCAN", "before_relaxation": {"source": "a calculated one from the Open Quantum Materials Database", "space_group": "P4mm", "cell": {"a": 3.492, "c": 8.726}, "sites": [["Hf", "1a", 0, 0, 0], ["Hf", "1b", 0.5, 0.5, 0.4778], ["Pt", "1a", 0, 0, 0.3242], ["Pt", "1a", 0, 0, 0.6471], ["Pt", "1b", 0.5, 0.5, 0.1383], ["Ag", "1b", 0.5, 0.5, 0.8143]]}}, "values": {"formation_energy_eV_per_atom": -0.954, "energy_above_hull_meV_per_atom": 44, "cohesive_energy_eV_per_atom": 6.39, "band_gap_eV": 0.0, "states_at_fermi_level_per_eV_per_atom": 0.28, "unenhanced_sommerfeld_coefficient_mJ_per_K2_per_mol_of_atoms": 0.66, "density_g_per_cm3": 16.67, "volume_Å3_per_atom": 17.43, "magnetic_order": "none", "formation_energy_with_spin_orbit_eV_per_atom": -0.93, "band_gap_with_spin_orbit_eV": 0.0, "states_at_fermi_level_with_spin_orbit_per_eV_per_atom": 0.29, "dimensions_of_bonding": 3, "is_polar": true, "nearest_neighbours_Å": {"Hf–Pt": 2.74, "Pt–Pt": 2.8, "Pt–Ag": 2.81}, "neighbours": {"Hf1": "6 Pt (4 at 2.74, 1 at 2.82 and 1 at 3.04 Å), 4 Ag at 2.94 Å and 4 Hf at 3.48 Å", "Hf2": "9 Pt (4 at 2.80, 4 at 2.86 and 1 at 2.95 Å), 1 Ag at 2.90 Å and 4 Hf at 3.48 Å", "Pt1": "5 Hf (4 at 2.80 and 1 at 2.82 Å) and 5 Pt (1 at 2.80 and 4 at 2.94 Å)", "Pt2": "1 Pt at 2.80 Å, 4 Ag at 2.84 Å and 5 Hf (4 at 2.86 and 1 at 3.04 Å)", "Pt3": "5 Hf (4 at 2.74 and 1 at 2.95 Å), 1 Ag at 2.81 Å and 4 Pt at 2.94 Å", "Ag": "5 Pt (1 at 2.81 and 4 at 2.84 Å) and 5 Hf (1 at 2.90 and 4 at 2.94 Å)"}, "shortest_distances_of_other_pairs_Å": {"Ag–Ag": 3.48}, "lowest_mixture_of_other_formulas": [{"formula": "Hf7Pt10", "space_group": "Cmce", "share_of_atoms": 0.773, "formation_energy_eV_per_atom": -1.201, "structure_is_by_analogy": true}, {"formula": "Ag", "share_of_atoms": 0.167}, {"formula": "HfPt3", "space_group": "P6_3/mmc", "share_of_atoms": 0.061, "formation_energy_eV_per_atom": -1.15, "structure_is_from": "the Materials Project"}], "energy_above_that_mixture_meV_per_atom": 44}, "notes_on_the_results": {"notes": ["No lower state came from starting with parallel spins."]}, "run_times": {"relaxation_and_ground_state": ["The learned potential PET-MAD, first guess at the structure, which DFT may not use (6 atoms): 12 s on 4 vCPUs (AMD EPYC).", "Our DFT code, r²SCAN single point, 5 runs (6 atoms): from 10 s (294 k-points, light settings) to 18 s (784 k-points) on 4 vCPUs (AMD EPYC), summing to 68 s.", "Our DFT code, r²SCAN relaxation (6 atoms, 384 k-points, 5 steps): 20 s on 4 vCPUs (AMD EPYC).", "Our DFT code, r²SCAN single point with band energies (6 atoms, 384 k-points, bands at 205 k-points): 28 s on 4 vCPUs (AMD EPYC).", "Our DFT code, r²SCAN single point with density of states (6 atoms, 216 k-points, 1,728-point k-mesh for the density of states): 20 s on 4 vCPUs (AMD EPYC).", "Our DFT code, r²SCAN+SOC single point with density of states (6 atoms, 216 k-points, 1,728-point k-mesh for the density of states): 21 s on 16 vCPUs (AMD EPYC).", "Together these used 15 vCPU-minutes."]}}